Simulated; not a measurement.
{"formula": "LaTiSb2", "space_group": "P4/nmm", "property": "orbital make-up of the electronic states", "method": {"name": "r²SCAN+rVV10, with Löwdin's projections of the states", "program": "our DFT code", "known_error": "In our tests on 61 crystals, our DFT code and VASP agreed within 0.05 eV on a centre and 1 point on a share nine times in ten, but another choice of orbitals often changes a share by 10 to 60% of itself, and typically moves a centre by 0.1 eV, or by 0.3 for an early metal's d and 0.7 for a metal's p."}, "notes": ["Our DFT code projects the states on free atoms' orbitals, made orthogonal by Löwdin's method, and our own script averages over energy, so counts and shares are approximate.", "A shell's centre is the mean energy of the middle 80% of its filled states, over all its element's atoms, and its marks are the means around their 10% and 90% points. Its count includes its share of the bonds, so a formally empty shell has one too.", "Energies are from the Fermi level, and states are counted down to −12 eV, or −17 for La 5d, Ti 3d, Sb 5s and Sb 5p. A shell may have gaps between its marks, so its centre is a mean and needn't be a level. Weight in a distant band can pull a mark far out, and the centre too.", "Densities of states are of both spins, and are converged to about 5%, except beside narrow peaks and in dips. Those at the Fermi level are averaged over about 0.1 eV, so beside a steep edge they take in its tail.", "The rest of the states lies in shells that aren't named, such as most elements' outer s, or in no orbital, as between the atoms. Most metals' empty p shells aren't projected on, so their neighbours' counts and shares take in part of that weight.", "The d shell of La is wide enough to take in part of the neighbours' states, so its weight in the filled states and at the Fermi level can be too high.", "The f shell of La is empty in the free atom, so its count is mixed in from other states, and its weight in the filled states and at the Fermi level depends much on the projection.", "These states are calculated without spin–orbit coupling, which would split Sb 5p.", "The remaining notes are on the crystal's structure and ground state.", "r²SCAN+rVV10 can give a metal moments that are too large, or that the real one lacks, and can choose the wrong order."], "caution": "The crystal's structure or ground state is in some doubt; see the notes after the results.", "structure": {"origin_choice": 2, "cell": {"a": 4.308, "c": 11.454}, "sites": [["La", "2c", 0.25, 0.25, 0.2768], ["Ti", "2a", 0.75, 0.25, 0], ["Sb", "2b", 0.75, 0.25, 0.5], ["Sb", "2c", 0.25, 0.25, 0.8364]], "relaxed_in": "r²SCAN+rVV10", "starting_structure": "a calculated one from the Open Quantum Materials Database"}, "values": {"filled_shells": {"La 5d": {"electrons_per_atom": 2.3, "centre_eV": -2.64, "lower_mark_eV": null, "upper_mark_eV": -0.7}, "La 4f": {"electrons_per_atom": 0.2, "centre_eV": -1.88, "lower_mark_eV": -5.2, "upper_mark_eV": -0.3}, "Ti 3d": {"electrons_per_atom": 2.9, "centre_eV": -1.58, "lower_mark_eV": -3.8, "upper_mark_eV": -0.4}, "Sb 5s": {"electrons_per_atom": 1.6, "centre_eV": -9.63, "lower_mark_eV": -10.9, "upper_mark_eV": -6.1}, "Sb 5p": {"electrons_per_atom": 3.5, "centre_eV": -3.0, "lower_mark_eV": -5.1, "upper_mark_eV": -1.5}}, "states_at_the_fermi_level_per_eV_per_atom": 0.3, "mean_states_per_eV_per_atom_in_ranges_from_the_fermi_level": {"−1.5 to 0 eV": 0.54, "−0.3 to 0 eV": 0.27, "0 to 0.3 eV": 0.38, "0 to 1.5 eV": 0.94}, "shares_at_the_fermi_level_percent": {"Ti 3d": 46, "Sb 5p": 22, "La 5d": 19, "La 4f": 5, "Sb 5s": 3, "the rest": 5}, "states_at_the_fermi_level_per_eV_per_atom_of_its_element": {"La 5d": 0.23, "La 4f": 0.064, "Ti 3d": 0.55, "Sb 5s": 0.017, "Sb 5p": 0.13}}, "ground_state": {"method": "r²SCAN+rVV10", "program": "our DFT code", "energy_above_hull_meV_per_atom": 84, "magnetic_order": "antiferromagnetic", "kind_of_order_is_decided_in_this_method": false}, "notes_on_the_results": {"notes": ["Part of La 5d lies far down, among the s bands, which pull its lower mark down to −7.9 eV, so that isn't given as a value.", "Within 1.5 eV of the Fermi level the density of states, per eV and atom and averaged over about 0.1 eV, is highest (1.56) at the upper end of that range. Within 1.5 eV of the Fermi level it is lowest (0.27) at −0.20 eV.", "The remaining notes are on the crystal's structure and ground state.", "The magnetic order is undecided, since the lowest states are too close to rank with confidence."]}, "run_times": {"this_property": ["Our DFT code, r²SCAN+rVV10 single point with density of states (16 atoms, 192 k-points, 675-point k-mesh for the density of states, spin-polarised): 2.7 min on 16 vCPUs (Intel Xeon)."]}}